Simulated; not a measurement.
{"formula": "Na3AsS3", "space_group": "P2_13", "property": "band gap", "method": {"name": "HSE06, without phonons or spin–orbit coupling, but for the values that name the coupling", "program": "dft", "known_error": "In our tests on 150 semiconductors to which it gave 1 to 4 eV, HSE06 missed the measured gap by 0.3 eV on average, and was up to about 1 eV too narrow in ionic ones."}, "notes": ["HSE06's band edges were sought on its k-mesh, at points where the ground state's bands lie at or near their edges, and where its own levels pointed to a narrower gap. So a place that symmetry doesn't fix is usually taken from those bands, and is only rough.", "Coordinates of k are in the reciprocal axes of the conventional cell."], "caution": "The crystal's structure or ground state is in some doubt; see the notes after the results.", "structure": {"cell": {"a": 8.533}, "sites": [["Na", "4a", 0.0814, 0.0814, 0.0814], ["Na", "4a", 0.3115, 0.3115, 0.3115], ["Na", "4a", 0.8183, 0.8183, 0.8183], ["As", "4a", 0.5278, 0.5278, 0.5278], ["S", "12b", 0.0016, 0.2245, 0.3948]], "relaxed_in": "r²SCAN", "starting_structure": "a measured one from the Crystallography Open Database"}, "values": {"band_gap_eV": 3.43, "gap_type": "indirect", "valence_top_at": "near k = (0.33, 0, 0)", "conduction_bottom_at": "near k = (0.47, 0.4, 0.4)", "least_direct_gap_eV": 3.52, "least_direct_gap_at": "near k = (0.43, 0, 0.18)", "band_gap_with_spin_orbit_eV": 3.41}, "ground_state": {"method": "r²SCAN", "program": "dft", "energy_above_hull_meV_per_atom": 0, "band_gap_eV": 2.89, "magnetic_order": "none"}, "notes_on_the_results": {"notes": ["The gap with spin–orbit coupling is HSE06's, less the 0.02 eV that the coupling takes from the gap in r²SCAN on this structure.", "The remaining notes are on the crystal's structure and ground state.", "Learned potentials relaxed some other structures of this formula and put them higher, and DFT didn't calculate them, so one may still be lower."]}, "run_times": {"this_property": ["HSE06 single point with band energies (28 atoms, 3×3×3 k-mesh, bands at 5 k-points): 1.9 min on 16 vCPUs (AMD EPYC).", "r²SCAN+SOC single point with band energies (28 atoms, 3×3×3 k-mesh, with a search for the band edges over many further k-points): 1.7 min on 16 vCPUs (AMD EPYC).", "Together these used 57 vCPU-minutes.", "Of these, the runs added for a study of the band edges with spin–orbit coupling (methods run: r²SCAN+SOC) used 27 vCPU-minutes.", "A calculation may also rest on runs that weren't added for it."]}}